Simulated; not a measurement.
{"formula": "Rb2Ge3Br8", "space_group": "C2/m", "property": "refractive index and optical absorption", "method": {"name": "r²SCAN+rVV10 by independent particles, moved to HSE06's gap, without excitons, local fields, phonons or spin–orbit coupling", "program": "dft", "known_error": "In our tests on 54 crystals with direct gaps over 1.2 eV, it missed the refractive index measured below the gap by 3% on average, while Abbe numbers were about a quarter too high, and absorption near the edge was often only half the measured."}, "notes": ["The onsets share the error of HSE06's gap. In our tests on 31 oxides and halides of Zn, Cd, Ga, In, Ge, Sn or Sb, HSE06's gap was nearly always narrower than the measured one, by 0.55 eV on average.", "Coordinates of k are in the reciprocal axes of the conventional cell.", "The remaining notes are on the crystal's structure and ground state.", "The gap of a halide in r²SCAN+rVV10 is typically 25 to 35% too narrow, by our tests."], "values": {"refractive_index_at_long_wavelengths": 2.06, "electronic_permittivity": 4.25, "refractive_index_at_589_nm": 2.16, "refractive_index_at_589_nm_by_polarisation": {"at 8° from a": 2.12, "along b": 2.17, "nearly perpendicular to the ab plane": 2.19}, "birefringence_at_long_wavelengths": 0.051, "birefringence_at_589_nm": 0.067, "abbe_number": 14, "onset_of_direct_absorption_at_1_per_μm_eV": 3.8, "onset_above_band_gap_eV": 0.38, "onset_of_direct_absorption_at_10_per_μm_eV": 3.94, "direct_absorption_at_589_nm_per_μm": 0, "efficiency_of_an_ideal_solar_cell_0.5_μm_thick_by_direct_absorption_percent": 0.5}, "structure": {"cell": {"a": 16.264, "b": 8.059, "c": 7.222, "beta": 106.8}, "sites": [["Rb", "4i", 0.258, 0, 0.8214], ["Ge", "2a", 0, 0, 0], ["Ge", "4h", 0, 0.257, 0.5], ["Br", "4i", 0.1099, 0, 0.3823], ["Br", "4i", 0.3962, 0, 0.555], ["Br", "8j", 0.0982, 0.2445, 0.8881]], "relaxed_in": "r²SCAN+rVV10", "starting_structure": "a calculated one from the Alexandria database"}, "ground_state": {"method": "r²SCAN+rVV10", "program": "dft", "energy_above_hull_meV_per_atom": 61, "magnetic_order": "none"}, "notes_on_the_results": {"notes": ["Every transition is moved up by 0.55 eV, which makes the least direct gap 3.54 eV, as in HSE06. The band gap in HSE06 is 3.42 eV, and without phonons nothing is absorbed between the two.", "The transition across r²SCAN+rVV10's least direct gap, at the zone-boundary point k = (1, 0, 0), is weak: its Kane energy 2|p|²/m is 0.22 eV, as a mean over polarisations. The first transition at that point whose mean Kane energy is 1 eV or more lies 1.24 eV higher.", "Some polarisation reaches 1 per μm at 3.61 eV, and at 3.85 eV all of them do, a spread of 0.24 eV. The first polarisation lies along a and the last along b, 90° apart.", "Up to 11 eV, the mean ε₂, smoothed by 0.1 eV, has peaks of 8.5 at 5.1 eV and 7.3 at 6.6 eV."]}, "run_times": {"this_property": ["HSE06 single point with band energies (13 atoms, 30 k-points, bands at 7 k-points): 27 s on 16 vCPUs (Intel Xeon).", "r²SCAN+rVV10 single point with independent-particle optics (13 atoms, 48 k-points, 24-point k-mesh for the optics, 136 bands, k·p interpolation between the k-points): 60 s on 4 vCPUs (AMD EPYC).", "r²SCAN+rVV10 single point with independent-particle optics (13 atoms, 48 k-points, 1 k-point for the optics, 32 empty bands): 68 s on 4 vCPUs (Intel Xeon).", "Together these used 16 vCPU-minutes."]}}